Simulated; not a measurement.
{"material": "amorphous AlTaO₄ on Si₃Ge", "family": "amorphous insulators on silicon, germanium and other cubic channels", "design": {"channel": "Si3Ge", "host": "Al", "guest": "Ta", "share": 0.5, "nitrogen": 0}, "what": "one cell of amorphous AlTaO₄", "formula": "Al18Ta18O72", "method": "Quenched from the melt with the learned potential PET-MAD, which also gave the vibrations, and relaxed with its cell in r²SCAN (our DFT code). The gap with vibrations is from one snapshot, so its difference from the gap at rest is noisy. A gap is at Γ. It passes over one filled level for every 20 anions, and up to as many empty ones that are spread over fewer than ten atoms. The optical permittivity is from r²SCAN in VASP.", "check_against_measurements": {"summary": "This method failed its check, against internal photoemission from one group on 12 channels and photoemission from seven groups on silicon. Between channels, a change in the insulator's conduction edge over the channel's valence edge was 0.68 eV off (root mean square), where 0.5 was allowed and predicting no change gives 0.70. A change of insulator was 0.69 eV off for electrons, against 0.64, and 0.87 for holes, against 0.92. Without silica, both were about twice as far off as predicting no change. Against internal photoemission, the conduction edges of insulators other than silica lay 0.5 eV too low on silicon, on average, and 0.5 eV too high on germanium. Barriers for holes were 0.7 eV too high on average, and Al₂O₃'s and HfO₂'s on silicon 0.9 to 2.3 eV too high. Nine of the alloy channels weren't compared, SiGe among them. The channel's gap, which the barrier for electrons subtracts, is unchecked, as are the density, the permittivity and the bonds.", "properties": {}}, "caveats": ["By our own rule, a cell is partly crystallised if its cations' strongest Bragg peak is over half a perfect crystal's. Glassy ones have 0.15 to 0.4 of it, and some lie between.", "The hybrid's gaps of these glasses can miss those of real films by about 2 eV either way. Silica's is 9.9 eV against a measured 8.9 (Afanas'ev and Stesmans, 2000)."], "quench_ps": 14.4, "partly_crystallised": false, "density_g_cm3": 5.226, "optical_permittivity_zz": 3.101, "gap_ev": {"r2scan": 4.295, "hse06": 5.447, "dielectric_dependent_pbe0": 6.933, "dielectric_dependent_pbe0_with_vibrations": 6.349}, "cations": {"Al": {"anions_around": 4.444, "median_bond_angstrom": 1.798}, "Ta": {"anions_around": 5.167, "median_bond_angstrom": 1.933}}, "largest_force_left_ev_angstrom": 0.044, "structure_from_learned_potential": {"lattice_angstrom": [[11.586, 0.0, 0.0], [0.0, 11.586, 0.0], [0.0, 0.0, 11.586]], "sites_fractional": [["O", 0.9453, 0.9155, 0.2274], ["O", 0.6044, 0.3097, 0.3195], ["O", 0.2028, 0.8766, 0.2662], ["O", 0.1203, 0.319, 0.0018], ["O", 0.0756, 0.1131, 0.3006], ["O", 0.4353, 0.4558, 0.814], ["Ta", 0.2862, 0.3341, 0.3846], ["Ta", 0.1477, 0.2269, 0.1252], ["Ta", 0.2748, 0.617, 0.5311], ["O", 0.1117, 0.0654, 0.0826], ["Ta", 0.1007, 0.6347, 0.7733], ["O", 0.5982, 0.8389, 0.9622], ["O", 0.3066, 0.1981, 0.1076], ["Ta", 0.8109, 0.5421, 0.5122], ["Ta", 0.9403, 0.3182, 0.6472], ["O", 0.6265, 0.1638, 0.5037], ["Al", 0.6971, 0.6315, 0.2526], ["O", 0.2944, 0.2745, 0.7121], ["O", 0.9944, 0.7364, 0.7008], ["O", 0.0456, 0.1758, 0.6398], ["Al", 0.6531, 0.2878, 0.5932], ["Al", 0.051, 0.4886, 0.4249], ["Al", 0.6, 0.8757, 0.2815], ["O", 0.0508, 0.5429, 0.8922], ["O", 0.7965, 0.2497, 0.6455], ["O", 0.1956, 0.3214, 0.2574], ["Al", 0.4319, 0.5811, 0.2974], ["O", 0.3495, 0.8459, 0.0502], ["O", 0.9059, 0.1224, 0.4667], ["O", 0.3921, 0.8734, 0.7882], ["Al", 0.5657, 0.427, 0.4122], ["O", 0.7256, 0.8139, 0.7515], ["O", 0.3951, 0.1995, 0.3578], ["O", 0.2035, 0.4854, 0.4318], ["Ta", 0.7803, 0.9599, 0.7902], ["O", 0.797, 0.6616, 0.9608], ["Al", 0.843, 0.817, 0.2915], ["O", 0.9869, 0.3387, 0.7995], ["O", 0.4562, 0.0522, 0.9714], ["Al", 0.3809, 0.7185, 0.7775], ["O", 0.8158, 0.9099, 0.9499], ["O", 0.154, 0.7307, 0.4826], ["O", 0.9965, 0.3638, 0.4931], ["Ta", 0.8864, 0.4348, 0.2125], ["Ta", 0.6464, 0.2258, 0.8895], ["Al", 0.9369, 0.0488, 0.6031], ["Al", 0.332, 0.8268, 0.334], ["O", 0.3916, 0.5912, 0.1589], ["O", 0.7217, 0.15, 0.0125], ["O", 0.9242, 0.0158, 0.7565], ["Ta", 0.0131, 0.7811, 0.5381], ["O", 0.6923, 0.419, 0.5095], ["Al", 0.669, 0.6822, 0.7127], ["Ta", 0.3704, 0.9233, 0.6139], ["O", 0.6139, 0.7, 0.1313], ["O", 0.9058, 0.8033, 0.4244], ["O", 0.5175, 0.6648, 0.7232], ["O", 0.6116, 0.9988, 0.3773], ["O", 0.7398, 0.3578, 0.8955], ["O", 0.1557, 0.5573, 0.6463], ["O", 0.8714, 0.4716, 0.6477], ["O", 0.9017, 0.4363, 0.0345], ["Ta", 0.5493, 0.1661, 0.3473], ["Al", 0.1999, 0.1782, 0.6334], ["O", 0.796, 0.1155, 0.2464], ["O", 0.0166, 0.4991, 0.2746], ["O", 0.4125, 0.44, 0.3592], ["O", 0.9838, 0.2804, 0.1869], ["O", 0.5526, 0.1243, 0.1809], ["O", 0.2773, 0.048, 0.6478], ["O", 0.8067, 0.5511, 0.3407], ["Al", 0.4889, 0.6395, 0.0622], ["Ta", 0.743, 0.5071, 0.9723], ["O", 0.4599, 0.8413, 0.2655], ["O", 0.829, 0.7296, 0.1693], ["O", 0.2249, 0.2493, 0.5013], ["O", 0.3328, 0.9082, 0.4618], ["O", 0.2333, 0.7013, 0.8226], ["O", 0.5717, 0.283, 0.7297], ["O", 0.4418, 0.6747, 0.9194], ["Ta", 0.913, 0.1887, 0.3236], ["O", 0.6903, 0.9253, 0.1599], ["O", 0.5795, 0.5646, 0.3362], ["Al", 0.6986, 0.0752, 0.1374], ["O", 0.7793, 0.99, 0.604], ["Ta", 0.74, 0.7954, 0.0408], ["O", 0.6707, 0.0801, 0.8053], ["O", 0.6831, 0.5606, 0.8091], ["O", 0.3702, 0.5054, 0.5983], ["O", 0.9712, 0.5995, 0.4931], ["O", 0.5245, 0.9619, 0.5996], ["Ta", 0.4216, 0.3655, 0.6851], ["Al", 0.4471, 0.1675, 0.0658], ["Ta", 0.0895, 0.9762, 0.2171], ["Al", 0.0138, 0.402, 0.9323], ["O", 0.7275, 0.6584, 0.5748], ["Al", 0.532, 0.5653, 0.8479], ["O", 0.3331, 0.7457, 0.625], ["O", 0.0345, 0.9365, 0.5629], ["O", 0.3491, 0.6747, 0.3887], ["O", 0.5021, 0.3434, 0.5364], ["O", 0.6995, 0.775, 0.3338], ["O", 0.7421, 0.5073, 0.1462], ["Al", 0.6506, 0.0133, 0.5299], ["O", 0.5193, 0.2659, 0.9757], ["Ta", 0.4461, 0.8959, 0.9462], ["O", 0.8331, 0.3314, 0.3282], ["O", 0.5789, 0.5232, 0.9945]]}, "structure_after_r2scan": {"lattice_angstrom": [[11.412, 0.296, -0.061], [0.296, 11.689, 0.391], [-0.061, 0.391, 11.68]], "sites_fractional": [["O", 0.9467, 0.9104, 0.1834], ["O", 0.6063, 0.3103, 0.3172], ["O", 0.2068, 0.8689, 0.2543], ["O", 0.1319, 0.3385, 0.0032], ["O", 0.059, 0.0755, 0.3158], ["O", 0.4366, 0.4463, 0.8145], ["Ta", 0.2877, 0.3431, 0.3905], ["Ta", 0.1612, 0.2431, 0.1286], ["Ta", 0.2725, 0.6234, 0.5356], ["O", 0.1264, 0.0887, 0.0932], ["Ta", 0.0903, 0.6467, 0.7705], ["O", 0.5992, 0.8715, 0.957], ["O", 0.3236, 0.2179, 0.1174], ["Ta", 0.8018, 0.5416, 0.5144], ["Ta", 0.9405, 0.3183, 0.6563], ["O", 0.6315, 0.1581, 0.5023], ["Al", 0.6969, 0.6274, 0.2485], ["O", 0.3, 0.2705, 0.7109], ["O", 0.978, 0.7427, 0.6856], ["O", 0.0495, 0.1748, 0.6488], ["Al", 0.6556, 0.2788, 0.5911], ["Al", 0.0455, 0.5028, 0.4296], ["Al", 0.6032, 0.8744, 0.2912], ["O", 0.0316, 0.5488, 0.8817], ["O", 0.7998, 0.2441, 0.6585], ["O", 0.2017, 0.3291, 0.2624], ["Al", 0.4278, 0.5874, 0.3003], ["O", 0.3753, 0.8336, 0.0442], ["O", 0.9048, 0.1364, 0.4799], ["O", 0.39, 0.8744, 0.7859], ["Al", 0.5676, 0.4234, 0.4088], ["O", 0.7142, 0.8054, 0.7499], ["O", 0.403, 0.2064, 0.3642], ["O", 0.2015, 0.4948, 0.44], ["Ta", 0.7825, 0.9441, 0.7844], ["O", 0.7856, 0.653, 0.9575], ["Al", 0.8345, 0.8288, 0.263], ["O", 0.9936, 0.3374, 0.8044], ["O", 0.4206, 0.0644, 0.9727], ["Al", 0.3723, 0.7211, 0.7864], ["O", 0.8246, 0.8863, 0.9414], ["O", 0.1439, 0.7351, 0.4742], ["O", 0.9918, 0.3826, 0.5082], ["Ta", 0.8916, 0.4357, 0.2181], ["Ta", 0.6688, 0.2157, 0.8844], ["Al", 0.9434, 0.0502, 0.6108], ["Al", 0.3352, 0.8297, 0.3343], ["O", 0.3756, 0.6155, 0.1674], ["O", 0.7414, 0.129, 0.0106], ["O", 0.9273, 0.005, 0.7589], ["Ta", 0.9994, 0.7923, 0.5212], ["O", 0.695, 0.4114, 0.5071], ["Al", 0.6582, 0.677, 0.7141], ["Ta", 0.3687, 0.9205, 0.6057], ["O", 0.6048, 0.7029, 0.1181], ["O", 0.9052, 0.8379, 0.3954], ["O", 0.5066, 0.6611, 0.7314], ["O", 0.6149, 0.9923, 0.3819], ["O", 0.7555, 0.3458, 0.8976], ["O", 0.1567, 0.5683, 0.6541], ["O", 0.8582, 0.4708, 0.6547], ["O", 0.905, 0.4278, 0.0399], ["Ta", 0.5574, 0.1667, 0.3428], ["Al", 0.2046, 0.1814, 0.636], ["O", 0.7903, 0.1122, 0.2584], ["O", 0.0193, 0.5003, 0.2795], ["O", 0.4123, 0.4453, 0.3586], ["O", 0.9978, 0.2743, 0.2008], ["O", 0.5605, 0.1229, 0.1775], ["O", 0.2779, 0.0465, 0.6419], ["O", 0.8072, 0.5409, 0.3426], ["Al", 0.4516, 0.6942, 0.0711], ["Ta", 0.7404, 0.4933, 0.9719], ["O", 0.4629, 0.8473, 0.2638], ["O", 0.8309, 0.7205, 0.1637], ["O", 0.2206, 0.253, 0.5016], ["O", 0.3323, 0.9127, 0.4538], ["O", 0.2203, 0.7111, 0.8255], ["O", 0.5803, 0.2769, 0.7293], ["O", 0.4377, 0.6634, 0.925], ["Ta", 0.9134, 0.1784, 0.328], ["O", 0.7072, 0.9188, 0.1745], ["O", 0.579, 0.5631, 0.3319], ["Al", 0.7095, 0.0683, 0.1424], ["O", 0.7851, 0.9793, 0.6042], ["Ta", 0.7396, 0.7801, 0.0334], ["O", 0.6755, 0.0689, 0.806], ["O", 0.6796, 0.5534, 0.8144], ["O", 0.3742, 0.5067, 0.5988], ["O", 0.9562, 0.6133, 0.4912], ["O", 0.5252, 0.9538, 0.5981], ["Ta", 0.4263, 0.3622, 0.6886], ["Al", 0.4549, 0.1713, 0.0623], ["Ta", 0.0874, 0.9723, 0.2059], ["Al", 0.0112, 0.4072, 0.9299], ["O", 0.7065, 0.6525, 0.5735], ["Al", 0.5252, 0.5529, 0.8614], ["O", 0.3229, 0.7501, 0.6272], ["O", 0.0343, 0.9367, 0.5592], ["O", 0.354, 0.6804, 0.3964], ["O", 0.5023, 0.3414, 0.5376], ["O", 0.703, 0.7604, 0.3283], ["O", 0.7473, 0.5107, 0.148], ["Al", 0.6524, 0.0057, 0.5309], ["O", 0.5365, 0.2513, 0.9636], ["Ta", 0.4454, 0.9174, 0.933], ["O", 0.8366, 0.3258, 0.3269], ["O", 0.5839, 0.4886, 0.9991]]}, "run_times": ["r²SCAN and HSE06 on the channel's crystal in our DFT code (8 atoms): 120 s on 16 vCPUs (Intel Xeon).", "melt, quench and vibrations of the glass with PET-MAD, 6 runs (108 atoms): 1,697 to 1,790 s each on 4 vCPUs (AMD EPYC).", "r²SCAN relaxation of the glass in our DFT code, 6 runs (108 atoms): 125 to 575 s each on 16 vCPUs (AMD EPYC).", "levels of the glass in our DFT code, once with HSE06 and twice with dielectric-dependent PBE0, 6 runs (108 atoms): 189 to 618 s each on 16 vCPUs (AMD EPYC, Intel Xeon).", "melt and quench of the insulator on the channel with PET-MAD, 10 runs (224 atoms): 585 to 1,493 s each on 16 vCPUs (AMD EPYC, Intel Xeon).", "r²SCAN relaxation of the stack in our DFT code, 10 runs (224 atoms): 137 to 321 s each on 16 vCPUs (AMD EPYC, Intel Xeon)."]}